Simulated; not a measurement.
{"property": "XPS core-level shifts at a defect", "host": "hafnon, HfSiO₄", "formula": "HfSiO4", "space_group": "I4_1/amd", "defect": "a vacancy of Hf next to a vacancy of O", "symbol": "v_Hf–v_O(0)", "charge": 0, "series": ["Core-level shifts of the host's atoms around native defects in hafnon, HfSiO₄"], "method": "Every value is calculated by DFT, and not measured, in the plane-wave PAW program VASP 6.6.1. The cell has 180 sites, on a lattice from r²SCAN in our DFT code, with one mean-value k-point, a cutoff of 410 eV and the PAW files Hf_sv_GW, O and Si_GW. The start is the lowest state of this charge in an earlier search of many sites, shapes and spins, in r²SCAN and HSE06. Its relaxation is in the meta-GGA r²SCAN, as a closed shell. That state's bonds, charges and core levels are used to choose at most three atoms, within 5.5 Å of the defect. On that structure, r²SCAN, the screened hybrid HSE06 and the GGA PBEsol give each one's binding energy as the difference of two total energies (ΔSCF), without and with a whole core hole. Its electron leaves the cell, the valence electrons relax, and the atoms and the other core electrons are held. The hole has no spin, and there is no spin–orbit coupling. Such an energy holds a constant of the PAW file, so only its shift is given, from a reference in the same supercell. Our own code aligns each cell with the perfect one by its far atoms' core levels, and takes out the potential of a charged defect's images, as Kumagai and Oba's point charges (Phys. Rev. B 89, 195205) in the crystal's calculated static permittivity. Bader charges are from critic2, with the smooth valence density summed in the whole density's basins, so they can differ from all-electron ones. The warm-ups start from neutral atoms' density, which in a charged cell draws a harmless warning from VASP's mixer (BRMIX).", "definitions": "A positive shift is to a higher binding energy. It's that between two peaks of one sample, with one Fermi level, in the limit of few defects. A defect that moves the Fermi level also moves all the peaks together, which isn't counted. A charged defect's own potential is counted, with no screening by free carriers or by a nearby defect of the other sign. The initial-state part is from the Kohn–Sham core level in the ground state, and the screening part is the rest, which is negative where the electrons screen the hole better than at the reference. The final state is the one that an SCF with a closed shell reached, and there are no satellites, widths or intensities. Few atoms lie beside a dilute defect, so a shift doesn't show that its peak could be seen. A small v is a vacancy.", "lab_check": "This method missed its lab check, whose mark was a mean miss of 25%. On 36 shifts of a host's atom with one or two known bonds changed, r²SCAN's mean miss was 0.63 eV, or 56% of the measured shifts' mean size (59% in HSE06 and 52% in PBEsol). Of the 34 that were measured at 0.3 eV or more, it gave 33 the right sign and 1 almost no shift, but it gave the smaller shift of Si–H in silicon the wrong sign. All are lines of O, C, Si, Ge or As, so no metal's line was checked, and none was measured at a lone defect in a bulk crystal. They are of the same bond at a surface, at an interface or in a film, where its strain, screening and charge differ. Our shift was too large in 13 of the 14 where our defect was charged (mostly O–H), and too small in 15 of the 22 where it was neutral. On 6 shifts between two forms of a guest, mostly in heavily doped or implanted samples, r²SCAN's mean miss was 2.55 eV (89%), with every sign right. Most of that miss is from two shifts in SiO₂ between forms of opposite charge, which it made about 2.5 times too large.", "known_error": "In our tests in r²SCAN, a cell about twice as large moved 35 shifts at 16 charged defects by a mean 0.02 eV (1.5% of their mean size) and at most 0.08, and 12 shifts at 6 neutral ones by a mean 0.04 eV (6%) and at most 0.15, at a deep defect in silicon. A cutoff of 600 eV with harder PAW files for the light elements moved 20 shifts by a mean 0.01 eV (0.7%). Like atoms' core levels in the perfect cells differ by up to 0.04 eV, and mostly by under 0.01, so a shift of under 0.1 eV means little. Searching 61 defects again, with three times the random moves, found a lower state at 7 of their 183 stable charges (4%).", "notes": ["In our tests on a few gas molecules, this PAW file for Hf, with its frozen core, made Hf 4f shifts from the HfO₂ molecule's line about 0.3 eV (19%) larger than all-electron ΔSCF's in PySCF."], "lines": [{"line": "O 1s", "atom": "O1", "which": "the O whose bonds the defect changes most, or one of several such, which is on or near a site of its own, 1.9 Å from the nearest part of the defect", "neighbours_in_r²SCAN": "1 O at 1.49 Å and 1 Si at 1.70 Å", "Bader_charge_in_r²SCAN_e": -0.79, "against": "the line of O in the perfect crystal", "note": "With the hole the lowest empty level lies only 0.08 eV in r²SCAN and 0.06 eV in PBEsol above the highest filled one, at this k-point. So some charge may have fallen towards that hole, or another final state may lie close by, and this shift is less sure.", "shift_eV": {"r²SCAN": 1.77, "HSE06": 2.06, "PBEsol": 1.6}, "agreement_between_methods": "The three methods agree on the sign. They span 0.46 eV, or 25% of their mean size.", "parts_in_r²SCAN_eV": {"initial_state": 2.01, "screening": -0.24}, "alignment_and_images_included_in_r²SCAN_eV": -0.24, "reference_sites_in_r²SCAN": [{"neighbours": "1 Si at 1.62 Å and 2 Hf at 2.12 to 2.26 Å", "Bader_charge_e": -1.48}]}, {"line": "Hf 4f", "atom": "Hf18", "which": "the Hf whose bonds the defect changes most, or one of several such, which is on or near a site of its own, 3.7 Å from the nearest part of the defect", "neighbours_in_r²SCAN": "7 O at 1.97 to 2.22 Å", "Bader_charge_in_r²SCAN_e": 2.71, "against": "the line of Hf in the perfect crystal", "shift_eV": {"r²SCAN": -0.34, "HSE06": -0.34, "PBEsol": -0.3}, "agreement_between_methods": "The three methods agree on the sign. They span 0.04 eV, or 12% of their mean size.", "parts_in_r²SCAN_eV": {"initial_state": -0.4, "screening": 0.06}, "alignment_and_images_included_in_r²SCAN_eV": -0.24, "reference_sites_in_r²SCAN": [{"neighbours": "8 O at 2.12 to 2.26 Å", "Bader_charge_e": 2.74}]}, {"line": "O 1s", "atom": "O4", "which": "of the O at and around the defect, the one with the largest initial-state shift, which is on or near a site of its own, 2.3 Å from the nearest part of the defect", "neighbours_in_r²SCAN": "1 O at 1.49 Å, 1 Si at 1.71 Å and 1 Hf at 2.37 Å", "Bader_charge_in_r²SCAN_e": -0.84, "against": "the line of O in the perfect crystal", "note": "With the hole the lowest empty level lies only 0.19 eV in r²SCAN and 0.11 eV in PBEsol above the highest filled one, at this k-point, and the far atoms feel only part of the charge that they do of a hole in the perfect crystal (65% in PBEsol). So some charge may have fallen towards that hole, or another final state may lie close by, and this shift is less sure.", "shift_eV": {"r²SCAN": 2.17, "HSE06": 2.41, "PBEsol": 2.03}, "agreement_between_methods": "The three methods agree on the sign. They span 0.38 eV, or 17% of their mean size.", "parts_in_r²SCAN_eV": {"initial_state": 2.45, "screening": -0.28}, "alignment_and_images_included_in_r²SCAN_eV": -0.24, "reference_sites_in_r²SCAN": [{"neighbours": "1 Si at 1.62 Å and 2 Hf at 2.12 to 2.26 Å", "Bader_charge_e": -1.48}]}], "structure_in_r²SCAN": {"shape": "An 8-fold site of Hf is empty. A 3-fold site of O is empty. The two empty sites are 2.12 Å apart. Of the host's other atoms, these have drawn together: O–O from 2.83 to 1.49 Å and Si–O from 3.30 to 1.76 Å. Of the host's other atoms, these have drawn apart: O–Hf from 2.26 to 3.16 Å.", "largest_force_eV_per_Å": 0.03, "triplet_above_the_closed_shell_at_this_structure_and_k_point_eV": 3.22, "nearest_and_most_shifted_atoms": {"columns": "atom, x, y and z (Å from the defect's middle), Bader charge (e), and initial-state shift (eV; Hf 4f, O 1s and Si 2p) from its own site in the perfect crystal, or for one of the defect's own atoms from its reference", "rows": ["O1 1.570 1.427 1.172 -0.79 +2.01", "O2 -2.142 1.003 0.581 -1.46 -1.52", "O3 -0.004 3.229 -0.126 -1.42 -1.36", "O4 0.610 2.078 2.109 -0.84 +2.45", "Hf5 -0.008 -2.354 1.782 +2.72 -0.09", "O6 1.339 1.020 -1.815 -1.44 -0.92", "O7 -0.008 -3.482 -0.296 -1.52 +0.61", "Si8 -0.003 -2.939 -1.799 +3.16 +0.54", "O9 -0.032 -0.431 2.238 -1.45 -0.65", "O10 -1.322 1.004 -1.931 -1.45 -1.36", "O11 1.243 -2.097 -2.351 -1.47 -0.06", "O12 -1.243 -2.095 -2.367 -1.47 -0.04", "O13 2.002 -2.212 1.234 -1.49 +0.06", "O14 -2.022 -2.251 1.254 -1.48 +0.06", "Si15 0.031 1.062 -2.734 +3.20 -0.64", "Si16 0.087 0.837 3.166 +3.18 +0.24", "Hf17 -3.167 1.018 -1.232 +2.73 -0.77", "Hf18 3.266 1.049 -1.422 +2.71 -0.40", "O19 0.001 -4.054 -3.162 -1.61 +1.13"]}, "primitive_cell_Å": ["3.2906 3.2906 2.9854", "-3.2906 -3.2906 2.9854", "3.2906 -3.2906 -2.9854"], "supercell_matrix": [[3, 1, 1], [-1, 0, 2], [-2, -3, -2]], "nearest_image_Å": 13.7}, "run_times": ["r²SCAN relaxation in VASP, with core levels and a triplet's single point (178 atoms): 1,377 s on 16 vCPUs (Intel Xeon).", "r²SCAN relaxation of the perfect cell in VASP, with core levels (180 atoms): 632 s on 16 vCPUs (AMD EPYC).", "r²SCAN single point in VASP, and its Bader charges in critic2, 2 runs (178 to 180 atoms): 283 to 389 s each on 16 vCPUs (AMD EPYC, Intel Xeon).", "r²SCAN single points without a core hole and with each, in VASP, from a semilocal warm-up, 3 runs (178 to 180 atoms): 908 to 1,728 s each on 16 vCPUs (AMD EPYC, Intel Xeon).", "HSE06 single point without a core hole, in VASP, from a semilocal warm-up, 2 runs (178 to 180 atoms): 2,858 to 2,956 s each on 16 vCPUs (AMD EPYC).", "HSE06 single point with a core hole, in VASP, from a semilocal warm-up, 5 runs (178 to 180 atoms): 1,713 to 3,733 s each on 16 vCPUs (AMD EPYC, Intel Xeon).", "PBEsol single points without a core hole and with each, in VASP, from a semilocal warm-up, 3 runs (178 to 180 atoms): 298 to 1,849 s each on 16 vCPUs (AMD EPYC).", "PBEsol single point without a core hole, in VASP, from a semilocal warm-up (180 atoms): 259 s on 16 vCPUs (AMD EPYC)."]}